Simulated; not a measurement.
{"formula": "Sr2GdO4", "space_group": "Pbam", "property": "Mössbauer parameters", "of": {"nucleus": "155Gd"}, "method": {"name": "r²SCAN", "program": "dft", "known_error": "In our tests its isomer shifts missed 17 measured ones by 0.02 mm/s on average, of a range of 0.7."}, "notes": ["The parameters are for atoms at rest. Velocities are for the γ ray of 86.5 keV. The coupling is eQVzz, for the ground level's tabulated quadrupole moment Q of +1270 mb (Stone, IAEA, INDC(NDS)-0833, 2021).", "The isomer shift is against a source in SmPd₃, from the density at the nucleus by a straight line that is fitted to the measured shifts of 17 sites. Thirteen of those sites are in closely related silicides, and none is in an oxide. In our tests on three metals, Vzz was 0.4 to 1.6 times the measured one.", "Spin–orbit coupling is left out, which can move the gradients at and beside Gd. In our tests it moved some heavy elements' by next to nothing, and Bi's in Bi₂Se₃ by over half.", "The gradients are those of the magnetic state, whose order, uneven filling of the orbitals or slight distortion can give a site a gradient or an asymmetry that the structure's symmetry forbids.", "The remaining notes are on the crystal's structure and ground state.", "Without a U, r²SCAN can turn an insulating oxide or halide with moments into a metal.", "r²SCAN can give a metal moments that are too large, or that the real one lacks, and can choose the wrong order."], "values": {"sites": {"Gd": {"isomer_shift_mm_per_s": 0.25, "quadrupole_coupling_mm_per_s": 6.86, "Vzz_1e21_V_per_m2": 15.6, "asymmetry": 0.78, "Vzz_axis": "at 56° to its shortest bond (to O)"}}}, "structure": {"cell": {"a": 6.186, "b": 10.09, "c": 3.607}, "sites": [["Sr", "4g", 0.0685, 0.3221, 0], ["Gd", "2b", 0, 0, 0.5], ["O", "4g", 0.2278, 0.0477, 0], ["O", "4h", 0.1432, 0.8018, 0.5]], "relaxed_in": "r²SCAN", "starting_structure": "a guess, made by putting other elements into another crystal's structure, and relaxing or resizing it with learned potentials"}, "ground_state": {"method": "r²SCAN", "program": "dft", "energy_above_hull_meV_per_atom": 80, "magnetic_order": "ferromagnetic"}, "notes_on_the_results": {"notes": ["No hyperfine field is given, since in our tests at Eu and Gd its contact part was 3 to 8 times the whole measured field."]}, "run_times": {"this_property": ["r²SCAN single point with electric field gradients, 2 runs (14 atoms, spin-polarised): 29 s (384 k-points) and 55 s (840 k-points) on 16 vCPUs (AMD EPYC)."]}}